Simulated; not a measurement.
{"formula": "K3NaTl4Br8", "space_group": "R-3m", "property": "Bader charges", "method": {"name": "r²SCAN+rVV10, with Bader's analysis of the density", "program": "our DFT code", "known_error": "In our tests on over 100 crystals, our DFT code's and VASP's mean charges of an element differed by 0.01 e in the median, and by about 0.3 e at most, in perchlorates, where our DFT code's match a calculation with all the electrons."}, "notes": ["A Bader charge is not an oxidation state: in a salt it's usually smaller, and in an alloy it also counts how the atoms share the space.", "Our own script averages the atoms' charges, and gives any maximum of the density on a bond between two like atoms of a non-metal or metalloid to those atoms.", "The values leave out spin–orbit coupling.", "The remaining notes are on the crystal's structure and ground state.", "Without spin–orbit coupling, the gap in r²SCAN+rVV10 of a halide of Tl or Pb is typically about 10% too narrow.", "With spin–orbit coupling a gap in r²SCAN+rVV10 is usually too narrow, so it needn't be nearer the real one than the gap without."], "values": {"mean_charges_e": {"K": 0.83, "Na": 0.89, "Tl": 0.67, "Br": -0.76}, "mean_basin_volumes_Å3": {"K": 21.2, "Na": 10.8, "Tl": 33.2, "Br": 42.9}}, "structure": {"cell": {"a": 9.127, "c": 22.898}, "sites": [["K", "9d", 0.5, 0, 0.5], ["Na", "3b", 0, 0, 0.5], ["Tl", "3a", 0, 0, 0], ["Tl", "9e", 0.5, 0, 0], ["Br", "6c", 0, 0, 0.2474], ["Br", "18h", 0.1606, 0.8394, 0.5779]], "relaxed_in": "r²SCAN+rVV10", "starting_structure": "a calculated one from the Alexandria database"}, "ground_state": {"method": "r²SCAN+rVV10", "program": "our DFT code", "energy_above_hull_meV_per_atom": 30, "magnetic_order": "none"}, "run_times": {"this_property": ["Our DFT code, r²SCAN+rVV10 single point with Bader charges (16 atoms, 4×4×4 k-mesh): 51 s on 4 vCPUs (Intel Xeon)."]}}